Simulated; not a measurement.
{"solid": "Zr5Si4", "about": "A crystal that was calculated as a possible film or rival in conductors' atomic layer deposition. It may be unstable, or no solid at these temperatures. It was relaxed from a database's structure, with no shaking. No other forms were searched, so this needn't be the lowest or the usual one.", "method": "Plane-wave PAW DFT, with no Hubbard U or spin–orbit coupling. rev-vdW-DF2 made the structures, and the other functionals are single points on those. Each energy had a search for lower electronic states, and is extrapolated to no smearing. optB88-vdW is close kin to rev-vdW-DF2, so their agreement shows little, and RPBE has no dispersion, which leaves layered and molecular crystals strained or unbound. Every functional's thermal terms come from rev-vdW-DF2's harmonic phonons (by phonopy), at a fixed volume, with no electronic, magnetic or configurational entropy. Melting, sublimation and other changes of phase are ignored.", "lab_check": "Against 26 measured enthalpies of formation of silicides and aluminides, the mean absolute error was 0.032 eV an atom (5.9% of the mean size) in rev-vdW-DF2, 0.046 (8.6%) in r²SCAN+rVV10, 0.049 (9.1%) in optB88-vdW and 0.026 (4.8%) in RPBE. In rev-vdW-DF2, 226 differences between them of over 0.1 eV an atom (0.29 on average) were 15% off, and 100% had the right sign. So rev-vdW-DF2 met our pass mark (0.07 eV an atom and 15%, with differences under 50% off and 85% right in sign). Other solids weren't checked.", "formation_in_eV_an_atom": {"from": "solid Zr and solid Si", "static_energy": {"rev-vdW-DF2": -0.908, "r²SCAN+rVV10": -0.98, "optB88-vdW": -0.852, "RPBE": -0.894}, "agreement_on_that": "The methods agree on the sign, and range over 0.13 eV an atom, or 14% of their mean.", "enthalpy_at_298_K": {"rev-vdW-DF2": -0.908, "r²SCAN+rVV10": -0.981, "optB88-vdW": -0.853, "RPBE": -0.895}, "free_energy_at_200_°C": {"rev-vdW-DF2": -0.887, "r²SCAN+rVV10": -0.959, "optB88-vdW": -0.831, "RPBE": -0.873}, "free_energy_at_300_°C": {"rev-vdW-DF2": -0.882, "r²SCAN+rVV10": -0.954, "optB88-vdW": -0.826, "RPBE": -0.868}, "free_energy_at_400_°C": {"rev-vdW-DF2": -0.878, "r²SCAN+rVV10": -0.95, "optB88-vdW": -0.822, "RPBE": -0.864}}, "in_rev-vdW-DF2": {"space_group": "P4_12_12 (92)", "volume_in_Å³_an_atom": 18.39, "shortest_distances_in_Å": {"Si–Si": 2.515, "Si–Zr": 2.635, "Zr–Zr": 3.057}, "structure": {"cell": {"a_Å": 7.132, "b_Å": 7.132, "c_Å": 13.017, "alpha": 90.0, "beta": 90.0, "gamma": 90.0}, "fractional_positions": "Zr 0.3540 0.5014 0.3767; Zr 0.8540 0.9986 0.3733; Zr 0.0014 0.1460 0.1267; Zr 0.9986 0.8540 0.6267; Zr 0.6460 0.4986 0.8767; Zr 0.5014 0.3540 0.6233; Zr 0.4986 0.6460 0.1233; Zr 0.1460 0.0014 0.8733; Zr 0.9988 0.6506 0.0348; Zr 0.0012 0.3494 0.5348; Zr 0.6506 0.9988 0.9652; Zr 0.1506 0.5012 0.7848; Zr 0.8494 0.4988 0.2848; Zr 0.5012 0.1506 0.2152; Zr 0.4988 0.8494 0.7152; Zr 0.3494 0.0012 0.4652; Zr 0.6748 0.6748 0.5000; Zr 0.8252 0.1748 0.7500; Zr 0.1748 0.8252 0.2500; Zr 0.3252 0.3252 0.0000; Si 0.0493 0.6986 0.4375; Si 0.9507 0.3014 0.9375; Si 0.6986 0.0493 0.5625; Si 0.1986 0.4507 0.1875; Si 0.8014 0.5493 0.6875; Si 0.4507 0.1986 0.8125; Si 0.5493 0.8014 0.3125; Si 0.3014 0.9507 0.0625; Si 0.8537 0.7947 0.8233; Si 0.1463 0.2053 0.3233; Si 0.7947 0.8537 0.1767; Si 0.2947 0.6463 0.5733; Si 0.7053 0.3537 0.0733; Si 0.6463 0.2947 0.4267; Si 0.3537 0.7053 0.9267; Si 0.2053 0.1463 0.6767"}, "phonons": {"atoms_in_the_supercell": 72, "highest_in_cm⁻¹_with_no_LO–TO_splitting": 396, "zero_point_energy_in_eV_an_atom": 0.042, "entropy_at_298_K_in_J/K_a_mole_of_formula_units": 235.3}}, "run_times": ["rev-vdW-DF2 relaxation of a crystal (36 atoms): 34 s on 16 vCPUs (AMD EPYC).", "rev-vdW-DF2 single point, with a search for lower electronic states (36 atoms): 104 s on 16 vCPUs (AMD EPYC).", "r²SCAN+rVV10 single point, with a search for lower electronic states (36 atoms): 99 s on 16 vCPUs (AMD EPYC).", "optB88-vdW single point, with a search for lower electronic states (36 atoms): 252 s on 16 vCPUs (Intel Xeon).", "RPBE single point, with a search for lower electronic states (36 atoms): 145 s on 16 vCPUs (Intel Xeon).", "rev-vdW-DF2 forces for phonopy's finite displacements, in the DFT code (72 atoms): 306 s on 16 vCPUs (AMD EPYC)."]}